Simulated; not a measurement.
{"material": "amorphous Ta₂O₅ on Ge₇Sn", "family": "amorphous insulators on silicon, germanium and other cubic channels", "design": {"channel": "Ge7Sn", "host": "Ta", "guest": null, "share": 0.5, "nitrogen": 0}, "what": "one periodic stack of amorphous Ta₂O₅ and Ge₇Sn(001), with two interfaces", "formula": "Sn12Ta36Ge76O106", "method": "A stack is periodic, with two abrupt interfaces on Ge₇Sn(001), and has no native oxide, interlayer, hydrogen or fixed charge. The insulator has just enough extra anions to take the electrons of the faces' cut bonds. The channel is an unstrained, ordered cell of eight atoms, and not a random alloy. The insulator was melted and quenched between the faces by the learned potential PET-MAD, with every mass set to 25 u, under restraints that keep the channel whole, its back bonds free of anions, the anions apart and the film unpolarised. Then r²SCAN relaxed it for up to about eight steps at one k-point, with the channel's inner planes held, and lined up the two sides by the potentials at their atoms. The insulator's edges are medians over 6 cells of the glass alone, which PET-MAD quenched and r²SCAN relaxed. They are from PBE0 with 1/ε∞ of exact exchange, in one snapshot of PET-MAD's zero-point and 300 K vibrations. The channel's edges are HSE06's at r²SCAN's lattice, with the valence edge raised as spin–orbit coupling raises r²SCAN's. The code is our DFT code, but for the channel's lattice and spin–orbit shift and the glass's ε∞, which are VASP's.", "check_against_measurements": {"summary": "This method failed its check, against internal photoemission from one group on 12 channels and photoemission from seven groups on silicon. Between channels, a change in the insulator's conduction edge over the channel's valence edge was 0.68 eV off (root mean square), where 0.5 was allowed and predicting no change gives 0.70. A change of insulator was 0.69 eV off for electrons, against 0.64, and 0.87 for holes, against 0.92. Without silica, both were about twice as far off as predicting no change. Against internal photoemission, the conduction edges of insulators other than silica lay 0.5 eV too low on silicon, on average, and 0.5 eV too high on germanium. Barriers for holes were 0.7 eV too high on average, and Al₂O₃'s and HfO₂'s on silicon 0.9 to 2.3 eV too high. Nine of the alloy channels weren't compared, SiGe among them. The channel's gap, which the barrier for electrons subtracts, is unchecked, as are the density, the permittivity and the bonds.", "properties": {}}, "caveats": ["The potential feels no long-range field, and it sets where the ions near the interface end up, and so the interface's dipole. Melting eight pairs again in r²SCAN moved their mean barriers by up to 0.7 eV, and the standard errors leave that out.", "A stack has a gap if r²SCAN gives it over 0.3 eV at its one k-point. The others are averaged in, and the mean is unsound if they are the majority.", "By our own rule, a cell is partly crystallised if its cations' strongest Bragg peak is over half a perfect crystal's. Glassy ones have 0.15 to 0.4 of it, and some lie between.", "The hybrid's gaps of these glasses can miss those of real films by about 2 eV either way. Silica's is 9.9 eV against a measured 8.9 (Afanas'ev and Stesmans, 2000)."], "caution": "Some of these results are doubtful; see the notes after them.", "this_stack": {"electron_barrier_ev": 2.322, "hole_barrier_ev": 3.338, "r2scan_gap_at_one_k_point_ev": 0.442}, "mean_of_all_stacks": {"electron_barrier_ev": 1.907, "hole_barrier_ev": 3.753, "percent_with_a_gap": 80.0}, "partly_crystallised": false, "strongest_bragg_peak_of_the_cations": 0.211, "mean_atom_of_the_channel_faces": {"bonds_to_insulator_anions": 2.125, "bonds_to_insulator_cations": 0.0, "bonds_along_the_face": 0.0, "share_with_under_four_bonds": 0.0}, "largest_force_left_ev_angstrom": 0.306, "quench_ps": 14.1, "structure_from_learned_potential": {"lattice_angstrom": [[11.592, 0.0, 0.0], [0.0, 11.592, 0.0], [0.0, 0.0, 32.933]], "sites_fractional": [["Ge", 0.9971, 0.9745, 0.4422], ["Ge", 0.2358, 0.2858, 0.4295], ["Ge", 0.0007, 0.517, 0.4737], ["Ge", 0.2661, 0.7795, 0.4376], ["Ge", 0.4953, 0.9673, 0.4429], ["Ge", 0.7924, 0.2963, 0.4515], ["Ge", 0.4514, 0.4683, 0.4491], ["Ge", 0.7834, 0.7704, 0.4474], ["Ge", 0.0987, 0.4051, 0.3913], ["Sn", 0.382, 0.1288, 0.4004], ["Ge", 0.1297, 0.8816, 0.3934], ["Sn", 0.3722, 0.6185, 0.3961], ["Ge", 0.6267, 0.3811, 0.4072], ["Sn", 0.8823, 0.1338, 0.4025], ["Ge", 0.6371, 0.8675, 0.3995], ["Sn", 0.904, 0.6085, 0.4055], ["Ge", 0.0045, 0.2547, 0.3512], ["Ge", 0.2532, 0.0046, 0.3516], ["Ge", 0.0068, 0.7512, 0.3535], ["Ge", 0.2434, 0.4964, 0.349], ["Ge", 0.5126, 0.2582, 0.355], ["Ge", 0.7496, 0.0013, 0.3552], ["Ge", 0.5079, 0.753, 0.3536], ["Ge", 0.7485, 0.4985, 0.3575], ["Ge", 0.125, 0.125, 0.3094], ["Ge", 0.375, 0.375, 0.3094], ["Ge", 0.125, 0.625, 0.3094], ["Ge", 0.375, 0.875, 0.3094], ["Ge", 0.625, 0.125, 0.3094], ["Ge", 0.875, 0.375, 0.3094], ["Ge", 0.625, 0.625, 0.3094], ["Ge", 0.875, 0.875, 0.3094], ["Ge", 0.0041, 0.9959, 0.2669], ["Ge", 0.2459, 0.2541, 0.2669], ["Ge", 0.0041, 0.4959, 0.2669], ["Ge", 0.2459, 0.7541, 0.2669], ["Ge", 0.5041, 0.9959, 0.2669], ["Ge", 0.7459, 0.2541, 0.2669], ["Ge", 0.5041, 0.4959, 0.2669], ["Ge", 0.7459, 0.7541, 0.2669], ["Ge", 0.125, 0.375, 0.2214], ["Sn", 0.375, 0.125, 0.2214], ["Ge", 0.125, 0.875, 0.2214], ["Sn", 0.375, 0.625, 0.2214], ["Ge", 0.625, 0.375, 0.2214], ["Sn", 0.875, 0.125, 0.2214], ["Ge", 0.625, 0.875, 0.2214], ["Sn", 0.875, 0.625, 0.2214], ["Ge", 0.0041, 0.2541, 0.176], ["Ge", 0.2459, 0.9959, 0.176], ["Ge", 0.0041, 0.7541, 0.176], ["Ge", 0.2459, 0.4959, 0.176], ["Ge", 0.5041, 0.2541, 0.176], ["Ge", 0.7459, 0.9959, 0.176], ["Ge", 0.5041, 0.7541, 0.176], ["Ge", 0.7459, 0.4959, 0.176], ["Ge", 0.125, 0.125, 0.1335], ["Ge", 0.375, 0.375, 0.1335], ["Ge", 0.125, 0.625, 0.1335], ["Ge", 0.375, 0.875, 0.1335], ["Ge", 0.625, 0.125, 0.1335], ["Ge", 0.875, 0.375, 0.1335], ["Ge", 0.625, 0.625, 0.1335], ["Ge", 0.875, 0.875, 0.1335], ["Ge", 0.0119, 0.9906, 0.0896], ["Ge", 0.2479, 0.2534, 0.0898], ["Ge", 0.9963, 0.5086, 0.093], ["Ge", 0.242, 0.7514, 0.086], ["Ge", 0.4969, 0.0, 0.0894], ["Ge", 0.7493, 0.2489, 0.0939], ["Ge", 0.4995, 0.4965, 0.0906], ["Ge", 0.7403, 0.7578, 0.0897], ["Ge", 0.1142, 0.3821, 0.0528], ["Sn", 0.3541, 0.1059, 0.0393], ["Ge", 0.1166, 0.8752, 0.0358], ["Sn", 0.369, 0.6138, 0.0404], ["Ge", 0.6185, 0.3596, 0.052], ["Sn", 0.8756, 0.1176, 0.0482], ["Ge", 0.6128, 0.8722, 0.043], ["Sn", 0.8773, 0.6406, 0.0441], ["Ge", 0.9742, 0.2835, 0.0097], ["Ge", 0.2462, 0.9626, 0.9779], ["Ge", 0.9516, 0.7955, 0.9892], ["Ge", 0.2341, 0.468, 0.9995], ["Ge", 0.5445, 0.2014, 0.0061], ["Ge", 0.7446, 0.9938, 0.0023], ["Ge", 0.4641, 0.7758, 0.9953], ["Ge", 0.7566, 0.4728, 0.0146], ["O", 0.0703, 0.1626, 0.8918], ["Ta", 0.1946, 0.0904, 0.5043], ["O", 0.1665, 0.4345, 0.5662], ["O", 0.3322, 0.3685, 0.4626], ["O", 0.5249, 0.542, 0.7365], ["Ta", 0.1771, 0.2434, 0.9316], ["Ta", 0.0659, 0.3871, 0.6065], ["Ta", 0.3098, 0.8958, 0.722], ["O", 0.6587, 0.1127, 0.9755], ["O", 0.9749, 0.6094, 0.517], ["O", 0.8229, 0.4299, 0.8086], ["O", 0.1537, 0.2017, 0.464], ["O", 0.0259, 0.6284, 0.7143], ["O", 0.245, 0.499, 0.7365], ["O", 0.4684, 0.6933, 0.9491], ["Ta", 0.6554, 0.4623, 0.7109], ["O", 0.5034, 0.1302, 0.6782], ["Ta", 0.6227, 0.0309, 0.8348], ["Ta", 0.3941, 0.3676, 0.857], ["O", 0.3026, 0.0173, 0.8724], ["O", 0.0265, 0.5341, 0.7991], ["O", 0.4408, 0.8228, 0.7531], ["Ta", 0.8089, 0.375, 0.5382], ["O", 0.9955, 0.725, 0.944], ["O", 0.1536, 0.7952, 0.5845], ["Ta", 0.7895, 0.9688, 0.6719], ["O", 0.0608, 0.3151, 0.8241], ["O", 0.734, 0.3857, 0.59], ["O", 0.8775, 0.2318, 0.7512], ["Ta", 0.3127, 0.0689, 0.8129], ["O", 0.957, 0.2831, 0.6363], ["O", 0.7715, 0.5208, 0.5229], ["Ta", 0.0215, 0.7954, 0.7229], ["O", 0.2119, 0.8747, 0.9339], ["O", 0.169, 0.2515, 0.6185], ["Ta", 0.7307, 0.7373, 0.8543], ["O", 0.6394, 0.7521, 0.9022], ["O", 0.3566, 0.6324, 0.7919], ["O", 0.198, 0.7625, 0.4862], ["O", 0.2777, 0.6158, 0.5471], ["O", 0.9157, 0.4982, 0.9383], ["Ta", 0.1668, 0.1162, 0.6592], ["Ta", 0.417, 0.7713, 0.8058], ["O", 0.7469, 0.3253, 0.9132], ["O", 0.1002, 0.6152, 0.8712], ["O", 0.8801, 0.8015, 0.8516], ["O", 0.4024, 0.5109, 0.8854], ["O", 0.0551, 0.9105, 0.7628], ["O", 0.3929, 0.9096, 0.9832], ["O", 0.8585, 0.2188, 0.8389], ["O", 0.9488, 0.5068, 0.6256], ["Ta", 0.6231, 0.2232, 0.9175], ["O", 0.7412, 0.263, 0.5023], ["O", 0.9072, 0.3865, 0.4779], ["O", 0.6122, 0.5287, 0.8938], ["O", 0.5075, 0.9599, 0.5889], ["O", 0.5336, 0.287, 0.878], ["O", 0.6902, 0.5706, 0.6659], ["O", 0.9272, 0.7964, 0.5682], ["Ta", 0.0508, 0.5764, 0.924], ["O", 0.791, 0.3781, 0.6772], ["O", 0.191, 0.1848, 0.5489], ["O", 0.8027, 0.1246, 0.6832], ["O", 0.375, 0.2107, 0.8209], ["Ta", 0.2555, 0.7762, 0.5398], ["O", 0.3651, 0.7534, 0.8751], ["O", 0.3619, 0.3541, 0.5473], ["O", 0.2875, 0.8695, 0.8148], ["O", 0.7543, 0.747, 0.501], ["Ta", 0.2486, 0.8699, 0.8782], ["O", 0.0386, 0.2572, 0.963], ["O", 0.5211, 0.2731, 0.9584], ["O", 0.0167, 0.3733, 0.7147], ["O", 0.4238, 0.5344, 0.4965], ["O", 0.868, 0.9399, 0.6254], ["O", 0.4118, 0.8129, 0.5418], ["Ta", 0.9872, 0.87, 0.8151], ["Ta", 0.2779, 0.4718, 0.5204], ["O", 0.9369, 0.018, 0.8237], ["O", 0.2871, 0.2848, 0.8902], ["O", 0.8427, 0.355, 0.9981], ["Ta", 0.4741, 0.9987, 0.6426], ["O", 0.3867, 0.8621, 0.4537], ["O", 0.6974, 0.5291, 0.9683], ["O", 0.4789, 0.4231, 0.8099], ["O", 0.4045, 0.884, 0.6735], ["O", 0.268, 0.2149, 0.69], ["O", 0.5463, 0.98, 0.4946], ["O", 0.428, 0.1376, 0.5579], ["Ta", 0.8664, 0.5726, 0.783], ["O", 0.0989, 0.4166, 0.8983], ["O", 0.7397, 0.6501, 0.8056], ["O", 0.0906, 0.0148, 0.6157], ["O", 0.6985, 0.8953, 0.8288], ["O", 0.0641, 0.9968, 0.49], ["O", 0.8155, 0.6073, 0.8804], ["O", 0.2643, 0.4386, 0.8227], ["Ta", 0.4233, 0.2703, 0.6831], ["O", 0.8039, 0.539, 0.7344], ["O", 0.2087, 0.9826, 0.6882], ["O", 0.889, 0.877, 0.4571], ["Ta", 0.114, 0.4624, 0.8406], ["O", 0.3332, 0.0845, 0.6261], ["O", 0.1013, 0.8557, 0.8548], ["Ta", 0.3986, 0.4805, 0.7649], ["O", 0.1454, 0.4795, 0.4845], ["Ta", 0.4996, 0.6524, 0.8948], ["O", 0.6331, 0.9478, 0.6613], ["O", 0.672, 0.3512, 0.7536], ["Ta", 0.0155, 0.1651, 0.8398], ["O", 0.9553, 0.3585, 0.5599], ["Ta", 0.844, 0.6777, 0.5418], ["Ta", 0.4312, 0.983, 0.5352], ["O", 0.774, 0.6266, 0.5914], ["Ta", 0.9087, 0.2568, 0.6893], ["O", 0.326, 0.0269, 0.7565], ["Ta", 0.7793, 0.2783, 0.7906], ["O", 0.4045, 0.3389, 0.736], ["O", 0.5576, 0.3719, 0.6791], ["O", 0.4771, 0.9819, 0.8217], ["O", 0.3897, 0.3156, 0.629], ["O", 0.1611, 0.5631, 0.9653], ["Ta", 0.7881, 0.4978, 0.6284], ["O", 0.2577, 0.9562, 0.5393], ["O", 0.6378, 0.0769, 0.8902], ["O", 0.8698, 0.8752, 0.7093], ["O", 0.1532, 0.4692, 0.6513], ["O", 0.2578, 0.3445, 0.9693], ["O", 0.347, 0.0773, 0.4871], ["Ta", 0.322, 0.2344, 0.5841], ["O", 0.6668, 0.1497, 0.8006], ["O", 0.5477, 0.7116, 0.8371], ["Ta", 0.7582, 0.4932, 0.9167], ["O", 0.1533, 0.0999, 0.8135], ["O", 0.0358, 0.1433, 0.6902], ["O", 0.2353, 0.1033, 0.9536], ["O", 0.842, 0.9001, 0.9742], ["O", 0.0374, 0.8085, 0.6625], ["Ta", 0.1135, 0.495, 0.7048], ["O", 0.9394, 0.739, 0.775], ["O", 0.1962, 0.7825, 0.7258], ["Ta", 0.0248, 0.8698, 0.6109]]}, "structure_after_r2scan": {"lattice_angstrom": [[11.592, 0.0, 0.0], [0.0, 11.592, 0.0], [0.0, 0.0, 32.933]], "sites_fractional": [["Ge", 0.9876, 0.9754, 0.4391], ["Ge", 0.2314, 0.2879, 0.4268], ["Ge", 0.996, 0.5224, 0.4722], ["Ge", 0.2604, 0.7803, 0.4357], ["Ge", 0.4836, 0.973, 0.4432], ["Ge", 0.7911, 0.3006, 0.4495], ["Ge", 0.4477, 0.4747, 0.444], ["Ge", 0.7725, 0.7752, 0.4458], ["Ge", 0.0937, 0.4069, 0.39], ["Sn", 0.3787, 0.1331, 0.3994], ["Ge", 0.1251, 0.8839, 0.3927], ["Sn", 0.3643, 0.6221, 0.3933], ["Ge", 0.6273, 0.3846, 0.4063], ["Sn", 0.8813, 0.1397, 0.4012], ["Ge", 0.6292, 0.8747, 0.3994], ["Sn", 0.8954, 0.6167, 0.4058], ["Ge", 0.0064, 0.2555, 0.3496], ["Ge", 0.2525, 0.0045, 0.351], ["Ge", 0.0053, 0.7508, 0.3528], ["Ge", 0.2406, 0.4928, 0.3474], ["Ge", 0.5128, 0.2584, 0.3541], ["Ge", 0.7485, 0.0022, 0.3546], ["Ge", 0.5073, 0.7542, 0.3528], ["Ge", 0.7494, 0.5011, 0.3564], ["Ge", 0.125, 0.125, 0.3094], ["Ge", 0.375, 0.375, 0.3094], ["Ge", 0.125, 0.625, 0.3094], ["Ge", 0.375, 0.875, 0.3094], ["Ge", 0.625, 0.125, 0.3094], ["Ge", 0.875, 0.375, 0.3094], ["Ge", 0.625, 0.625, 0.3094], ["Ge", 0.875, 0.875, 0.3094], ["Ge", 0.0041, 0.9959, 0.2669], ["Ge", 0.2459, 0.2541, 0.2669], ["Ge", 0.0041, 0.4959, 0.2669], ["Ge", 0.2459, 0.7541, 0.2669], ["Ge", 0.5041, 0.9959, 0.2669], ["Ge", 0.7459, 0.2541, 0.2669], ["Ge", 0.5041, 0.4959, 0.2669], ["Ge", 0.7459, 0.7541, 0.2669], ["Ge", 0.125, 0.375, 0.2214], ["Sn", 0.375, 0.125, 0.2214], ["Ge", 0.125, 0.875, 0.2214], ["Sn", 0.375, 0.625, 0.2214], ["Ge", 0.625, 0.375, 0.2214], ["Sn", 0.875, 0.125, 0.2214], ["Ge", 0.625, 0.875, 0.2214], ["Sn", 0.875, 0.625, 0.2214], ["Ge", 0.0041, 0.2541, 0.176], ["Ge", 0.2459, 0.9959, 0.176], ["Ge", 0.0041, 0.7541, 0.176], ["Ge", 0.2459, 0.4959, 0.176], ["Ge", 0.5041, 0.2541, 0.176], ["Ge", 0.7459, 0.9959, 0.176], ["Ge", 0.5041, 0.7541, 0.176], ["Ge", 0.7459, 0.4959, 0.176], ["Ge", 0.125, 0.125, 0.1335], ["Ge", 0.375, 0.375, 0.1335], ["Ge", 0.125, 0.625, 0.1335], ["Ge", 0.375, 0.875, 0.1335], ["Ge", 0.625, 0.125, 0.1335], ["Ge", 0.875, 0.375, 0.1335], ["Ge", 0.625, 0.625, 0.1335], ["Ge", 0.875, 0.875, 0.1335], ["Ge", 0.0124, 0.9901, 0.0896], ["Ge", 0.2499, 0.2511, 0.0901], ["Ge", 0.9987, 0.5081, 0.0926], ["Ge", 0.2409, 0.7492, 0.086], ["Ge", 0.4962, 0.9982, 0.0892], ["Ge", 0.7492, 0.2491, 0.0939], ["Ge", 0.5007, 0.4951, 0.0905], ["Ge", 0.7409, 0.7573, 0.0901], ["Ge", 0.1146, 0.3771, 0.0531], ["Sn", 0.3572, 0.1079, 0.0386], ["Ge", 0.1189, 0.8754, 0.0357], ["Sn", 0.3666, 0.6091, 0.04], ["Ge", 0.6208, 0.3598, 0.051], ["Sn", 0.8758, 0.1179, 0.0484], ["Ge", 0.6123, 0.8703, 0.0434], ["Sn", 0.876, 0.6388, 0.0437], ["Ge", 0.972, 0.283, 0.01], ["Ge", 0.2526, 0.9657, 0.9805], ["Ge", 0.9529, 0.795, 0.9904], ["Ge", 0.2319, 0.4615, 0.9999], ["Ge", 0.5463, 0.2009, 0.0058], ["Ge", 0.7447, 0.9924, 0.0036], ["Ge", 0.4644, 0.769, 0.9956], ["Ge", 0.7576, 0.4724, 0.0141], ["O", 0.0591, 0.1619, 0.8914], ["Ta", 0.1821, 0.0911, 0.5016], ["O", 0.1854, 0.406, 0.5669], ["O", 0.3296, 0.3741, 0.4586], ["O", 0.5149, 0.5384, 0.7346], ["Ta", 0.172, 0.2407, 0.9312], ["Ta", 0.0581, 0.384, 0.6062], ["Ta", 0.2982, 0.8903, 0.7221], ["O", 0.6573, 0.1114, 0.976], ["O", 0.9665, 0.6125, 0.5161], ["O", 0.8071, 0.4271, 0.807], ["O", 0.148, 0.2032, 0.461], ["O", 0.0153, 0.6252, 0.7125], ["O", 0.2348, 0.4986, 0.7342], ["O", 0.458, 0.6846, 0.9493], ["Ta", 0.6458, 0.4594, 0.7084], ["O", 0.4952, 0.1292, 0.6769], ["Ta", 0.6086, 0.0309, 0.8335], ["Ta", 0.3847, 0.3634, 0.8548], ["O", 0.2877, 0.0161, 0.8719], ["O", 0.0132, 0.5327, 0.8012], ["O", 0.4275, 0.8191, 0.7545], ["Ta", 0.8074, 0.3782, 0.5354], ["O", 0.9959, 0.724, 0.945], ["O", 0.1437, 0.7926, 0.5836], ["Ta", 0.7799, 0.9664, 0.6717], ["O", 0.0486, 0.3151, 0.8251], ["O", 0.733, 0.3828, 0.5874], ["O", 0.8693, 0.2303, 0.7497], ["Ta", 0.3004, 0.0649, 0.8126], ["O", 0.9473, 0.2856, 0.6337], ["O", 0.7628, 0.5212, 0.5198], ["Ta", 0.0117, 0.7926, 0.7227], ["O", 0.2095, 0.8791, 0.9359], ["O", 0.1565, 0.2463, 0.6176], ["Ta", 0.715, 0.735, 0.8515], ["O", 0.6264, 0.7491, 0.9004], ["O", 0.3435, 0.6271, 0.7914], ["O", 0.1956, 0.7633, 0.4853], ["O", 0.2712, 0.6156, 0.5469], ["O", 0.909, 0.5042, 0.9334], ["Ta", 0.1642, 0.1081, 0.6574], ["Ta", 0.4009, 0.766, 0.8068], ["O", 0.7395, 0.3241, 0.9113], ["O", 0.1017, 0.6152, 0.8718], ["O", 0.8654, 0.7973, 0.8484], ["O", 0.3907, 0.5072, 0.8821], ["O", 0.046, 0.9077, 0.7626], ["O", 0.3969, 0.9012, 0.982], ["O", 0.8463, 0.2151, 0.837], ["O", 0.944, 0.5062, 0.626], ["Ta", 0.6158, 0.2219, 0.9161], ["O", 0.7415, 0.2643, 0.5001], ["O", 0.9053, 0.3891, 0.4759], ["O", 0.5973, 0.5242, 0.8973], ["O", 0.4997, 0.9726, 0.5881], ["O", 0.5236, 0.2852, 0.8771], ["O", 0.6834, 0.5669, 0.6638], ["O", 0.9168, 0.7964, 0.5667], ["Ta", 0.0505, 0.576, 0.9243], ["O", 0.7824, 0.3741, 0.6756], ["O", 0.1723, 0.188, 0.5452], ["O", 0.7942, 0.1235, 0.6816], ["O", 0.3671, 0.2053, 0.8194], ["Ta", 0.2475, 0.7789, 0.5393], ["O", 0.3548, 0.7529, 0.875], ["O", 0.3756, 0.3638, 0.5404], ["O", 0.2713, 0.8652, 0.8154], ["O", 0.743, 0.7507, 0.4994], ["Ta", 0.2359, 0.8687, 0.8799], ["O", 0.0361, 0.2564, 0.9631], ["O", 0.5194, 0.2722, 0.9581], ["O", 0.0092, 0.3712, 0.7126], ["O", 0.4148, 0.5494, 0.4899], ["O", 0.8585, 0.9371, 0.6252], ["O", 0.4023, 0.8191, 0.542], ["Ta", 0.9796, 0.8668, 0.8153], ["Ta", 0.2806, 0.4793, 0.5166], ["O", 0.9276, 0.0137, 0.8237], ["O", 0.2776, 0.282, 0.8879], ["O", 0.8469, 0.36, 0.9953], ["Ta", 0.4641, 0.9955, 0.6431], ["O", 0.3887, 0.8536, 0.4493], ["O", 0.6961, 0.529, 0.968], ["O", 0.4699, 0.4166, 0.8073], ["O", 0.3937, 0.8793, 0.6743], ["O", 0.2579, 0.2124, 0.6886], ["O", 0.5322, 0.9864, 0.4951], ["O", 0.3953, 0.1454, 0.5576], ["Ta", 0.8531, 0.5701, 0.7827], ["O", 0.0949, 0.4163, 0.8984], ["O", 0.7255, 0.6539, 0.8013], ["O", 0.0813, 0.011, 0.6142], ["O", 0.6837, 0.8953, 0.8275], ["O", 0.0541, 0.9972, 0.4869], ["O", 0.793, 0.6007, 0.8754], ["O", 0.2538, 0.431, 0.8196], ["Ta", 0.4124, 0.2683, 0.68], ["O", 0.7945, 0.5367, 0.7336], ["O", 0.1922, 0.9778, 0.6903], ["O", 0.8766, 0.8831, 0.4547], ["Ta", 0.1073, 0.4612, 0.8406], ["O", 0.3181, 0.0648, 0.6297], ["O", 0.0867, 0.8565, 0.8577], ["Ta", 0.3884, 0.4769, 0.7631], ["O", 0.1395, 0.4824, 0.4857], ["Ta", 0.4881, 0.6481, 0.895], ["O", 0.6241, 0.943, 0.6614], ["O", 0.6632, 0.3474, 0.7506], ["Ta", 0.0049, 0.1637, 0.8396], ["O", 0.9569, 0.373, 0.5574], ["Ta", 0.834, 0.6792, 0.5397], ["Ta", 0.4165, 0.9909, 0.536], ["O", 0.7701, 0.6206, 0.5892], ["Ta", 0.9028, 0.2527, 0.6879], ["O", 0.3141, 0.0226, 0.7564], ["Ta", 0.7676, 0.274, 0.7884], ["O", 0.3939, 0.3387, 0.7327], ["O", 0.5469, 0.3709, 0.6763], ["O", 0.4627, 0.9784, 0.8219], ["O", 0.3751, 0.313, 0.6261], ["O", 0.1553, 0.5574, 0.9671], ["Ta", 0.7832, 0.4935, 0.6269], ["O", 0.2446, 0.9579, 0.5382], ["O", 0.6266, 0.0759, 0.8888], ["O", 0.8613, 0.8729, 0.7089], ["O", 0.148, 0.4688, 0.6486], ["O", 0.2569, 0.3423, 0.9676], ["O", 0.334, 0.0717, 0.484], ["Ta", 0.2975, 0.2639, 0.5776], ["O", 0.6547, 0.146, 0.7979], ["O", 0.5345, 0.7037, 0.8362], ["Ta", 0.7495, 0.4912, 0.916], ["O", 0.1414, 0.1005, 0.8124], ["O", 0.0268, 0.1429, 0.6865], ["O", 0.2306, 0.1027, 0.9523], ["O", 0.8422, 0.8987, 0.9755], ["O", 0.0282, 0.8052, 0.6616], ["Ta", 0.1047, 0.4938, 0.7023], ["O", 0.9338, 0.7347, 0.7741], ["O", 0.1859, 0.775, 0.7256], ["Ta", 0.0146, 0.867, 0.6102]]}, "definitions": "The barrier for holes is the channel's valence edge less the insulator's, and that for electrons is the insulator's conduction edge less the channel's. By our own rule, the glass's valence edge passes over one filled level for every 20 anions, which in oxides usually puts it 0.2 to 0.7 eV under the highest, and with nitrogen can put it further. Its conduction edge passes over up to as many empty levels that are spread over fewer than ten atoms.", "notes_on_the_results": {"caveats": ["The channel has next to no gap in this calculation, and any that the real one has would lower the barrier for electrons."]}, "run_times": ["r²SCAN and HSE06 on the channel's crystal in our DFT code (8 atoms): 55 s on 16 vCPUs (Intel Xeon).", "melt, quench and vibrations of the glass with PET-MAD, 6 runs (98 atoms): 900 to 1,981 s each on 4 vCPUs (AMD EPYC, Intel Xeon).", "r²SCAN relaxation of the glass in our DFT code, 6 runs (98 atoms): 135 to 507 s each on 16 vCPUs (AMD EPYC, Intel Xeon).", "levels of the glass in our DFT code, once with HSE06 and twice with dielectric-dependent PBE0, 6 runs (98 atoms): 205 to 414 s each on 16 vCPUs (AMD EPYC).", "melt and quench of the insulator on the channel with PET-MAD, 10 runs (230 atoms): 787 to 1,562 s each on 16 vCPUs (AMD EPYC, Intel Xeon).", "r²SCAN relaxation of the stack in our DFT code, 10 runs (230 atoms): 326 to 1,009 s each on 16 vCPUs (AMD EPYC, Intel Xeon)."]}